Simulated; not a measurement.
{"formula": "TiPdSi", "space_group": "Pnma", "property": "Bader charges", "method": {"name": "r²SCAN, with Bader's analysis of the density", "program": "our DFT code", "known_error": "In our tests on over 100 crystals, our DFT code's and VASP's mean charges of an element differed by 0.01 e in the median, and by about 0.3 e at most, in perchlorates, where our DFT code's match a calculation with all the electrons."}, "notes": ["A Bader charge is not an oxidation state: in a salt it's usually smaller, and in an alloy it also counts how the atoms share the space.", "Our own script averages the atoms' charges, and gives any maximum of the density on a bond between two like atoms of a non-metal or metalloid to those atoms.", "Electrons between the atoms, as in an electride, count as an atom's unless the density has a maximum there."], "structure": {"cell": {"a": 6.336, "b": 3.767, "c": 7.388}, "sites": [["Ti", "4c", 0.0293, 0.25, 0.1764], ["Pd", "4c", 0.1453, 0.25, 0.5623], ["Si", "4c", 0.2549, 0.25, 0.8741]], "relaxed_in": "r²SCAN", "starting_structure": "a calculated one from the Materials Project"}, "values": {"mean_charges_e": {"Ti": 1.43, "Pd": -1.04, "Si": -0.39}, "mean_basin_volumes_Å3": {"Ti": 10.4, "Pd": 18.1, "Si": 15.5}}, "ground_state": {"method": "r²SCAN", "program": "our DFT code", "energy_above_hull_meV_per_atom": 0, "magnetic_order": "none"}, "run_times": {"this_property": ["Our DFT code, r²SCAN single point with Bader charges (12 atoms, 500 k-points): 22 s on 4 vCPUs (AMD EPYC)."]}}